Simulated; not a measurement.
{"material": "BaSi₆ on β-Ga₂O₃(100)", "family": "contacts to zinc oxide and gallium oxide", "design": {"semiconductor": "beta-Ga2O3", "face": "(100)", "contact": "BaSi6"}, "name": "BaSi₆ on β-Ga₂O₃(100)", "semiconductor": "beta-Ga2O3", "semiconductor_face": "(100)", "contact": "BaSi6", "contact_structure": "relaxed from COD 8103027", "contact_space_group": "Cmcm", "spin": "none, so any magnetic order is left out", "terminating_element": null, "segregated_element": null, "method": "Periodic cells of alternating semiconductor and contact, each with two interfaces and its own orientation of the contact, which takes the strain. The learned potential PET-MAD chose each cell's endings and arrangement. The DFT code then relaxed all but the semiconductor's middle in r²SCAN (PAW, 480 eV). A barrier joins r²SCAN's Fermi level to the bulk's HSE06 band edges through the electrostatic potential in that middle. It and the interface energy are means of the cell's two interfaces. The interface energy is against the bulk semiconductor and the strained contact, whose strain energy is the learned potential's, at the chemical potentials given, which are in the middle of any range that is left free, and against the pure element for any added atoms. That with no reservoir has each cell at the potentials that favour it least, of those that the two crystals allow. A relaxation has settled once its forces are under 0.12 eV/Å and the next step promises under 0.03 eV, or once they are under 0.35 eV/Å and two steps have gained under 0.03 eV.", "check_against_measurements": {"summary": "This method failed its comparison with measurements on such contacts. Against published electron barriers of 28 contacts on ZnO and β-Ga₂O₃, it was 0.57 eV off (root mean square), and 0.28 eV too low on average. The difference between two contacts was 0.75 eV off, which is worse than the 0.25 eV of predicting none, as it makes barriers vary with the metal far more than measured ones do. Compounds and interface energies are unchecked. That comparison came before the search was made to favour stoichiometric faces, and a rerun of most of its cases was still worse than predicting none. The calculated gaps of ZnO and β-Ga₂O₃ are only 2.50 and 4.19 eV, against a measured 3.35 (as quoted in Allen's thesis, University of Canterbury, 2008) and 4.88 (as quoted by Mock et al., Physical Review B 96, 245205, 2017), so hole barriers are probably too low. So these values are this method's, and aren't known to be a real contact's.", "properties": {}}, "notes": ["every interface is clean and at 0 K; the search lets the outer 3 to 4 Å of each crystal mix, which for a reactive metal can take up most or all of the contact, as that may be only 11 Å thick", "the search is short and can miss the lowest arrangement, and the barriers have no image lowering or band bending", "the k-mesh is shifted to leave out the zone's centre, so states at a band's very edge aren't sampled; a negative barrier means that the Fermi level lies in the band, and its size is rough", "in choosing the cells, any more or less O than a stoichiometric face has was priced at whichever end of the semiconductor's range of chemical potentials favours it least"], "caution": "Some of these results are doubtful; see the notes after them.", "electron_barrier_eV": 0.13, "hole_barrier_eV": 4.05, "hse06_band_gap_eV": 4.19, "interface_energy_J_per_m2": -1.0, "interface_energy_with_no_reservoir_J_per_m2": -0.22, "values_are": "means over the cells", "cells_without_a_result": 0, "barrier_standard_error_eV": 0.27, "barrier_standard_error_is": "from the 0.27 eV by which such a contact's cells usually scatter", "chemical_potentials_against_the_elements_eV": {"Ga": -2.61, "O": -1.74, "Ba": -0.32, "Si": -0.05}, "cells": [{"contact_face": "(001)", "contact_strains_percent": [3.0, -2.0], "area_angstrom2": 70.6, "formula": "Ba14Ga62O96Si54", "electron_barrier_eV": 0.13, "hole_barrier_eV": 4.05, "interface_energy_J_per_m2": -1.0, "k_mesh": [6, 2, 1], "largest_force_eV_per_angstrom": 0.025, "relaxation_settled": true, "thickest_mixed_layer_angstrom": 0.0, "contact_atoms": 68, "contact_atoms_over_3.6_angstrom_from_the_semiconductors": 60, "structure_from_the_learned_potential": {"lattice_angstrom": [[0.0, 5.808, 0.0], [-12.153, 0.0, 0.0], [-1.482, -0.022, 46.205]], "species": ["Si", "Si", "Si", "Si", "Si", "Si", "Si", "Si", "Si", "Ba", "Ba", "Ba", "Ba", "O", "O", "O", "O", "O", "O", "O", "O", "Ga", "Ga", "Ga", "Ga", "Ga", "Ga", "Ga", "O", "O", "O", "O", "O", "O", "O", "O", "Ga", "Ga", "Ga", "Ga", "Ga", "Ga", "Ga", "O", "O", "Ga", "O", "O", "O", "O", "O", "O", "O", "O", "O", "O", "O", "O", "O", "O", "Ga", "Ga", "Ga", "Ga", "Ga", "Ga", "Ga", "Ga", "O", "O", "O", "O", "O", "O", "O", "O", "Ga", "Ga", "Ga", "Ga", "Ga", "Ga", "Ga", "Ga", "O", "O", "O", "O", "O", "O", "O", "O", "O", "O", "O", "O", "O", "O", "O", "O", "Ga", "Ga", "Ga", "Ga", "Ga", "Ga", "Ga", "Ga", "O", "O", "O", "O", "O", "O", "O", "O", "Ga", "Ga", "Ga", "Ga", "Ga", "Ga", "Ga", "Ga", "O", "O", "O", "O", "O", "O", "O", "O", "O", "O", "O", "O", "O", "O", "Ga", "O", "Ga", "O", "Ga", "Ga", "Ga", "Ga", "Ga", "Ga", "O", "O", "O", "O", "O", "O", "O", "O", "Ga", "Ga", "Ga", "Ga", "Ga", "Ga", "Ga", "O", "O", "O", "O", "O", "O", "O", "O", "Ba", "Ba", "Ba", "Ba", "Si", "Si", "Si", "Si", "Si", "Si", "Si", "Si", "Si", "Si", "Si", "Si", "Si", "Si", "Si", "Si", "Si", "Si", "Ba", "Ba", "Ba", "Si", "Si", "Si", "Si", "Si", "Si", "Si", "Si", "Si", "Si", "Si", "Si", "Si", "Si", "Si", "Si", "Si", "Si", "Ba", "Ba", "Ba", "Si", "Si", "Si", "Si", "Si", "Si", "Si", "Si", "Si"], "cartesian_positions_angstrom": [[-10.797, 3.98, -16.636], [-2.818, 1.741, -16.554], [-6.754, 0.006, -16.428], [-1.872, 5.374, -16.103], [-9.839, 1.856, -16.011], [-5.853, 3.616, -15.98], [-11.732, 5.703, -15.27], [-7.484, 1.928, -15.176], [-3.565, 3.448, -15.086], [-0.396, 2.8, -14.082], [-9.166, 5.736, -13.18], [-2.924, 0.13, -13.052], [-6.072, 2.913, -12.084], [-8.033, 1.436, -11.276], [-8.015, 4.352, -11.258], [-4.134, 4.443, -11.255], [-4.137, 1.509, -11.237], [-1.423, 1.657, -11.133], [-1.426, 4.251, -11.112], [-10.732, 1.631, -11.118], [-10.718, 4.222, -11.084], [-9.185, 2.892, -10.732], [-2.976, 2.981, -10.738], [-12.139, 2.944, -10.654], [-7.682, 0.006, -10.106], [-4.484, 0.058, -10.073], [-10.658, 0.03, -10.048], [-1.482, 0.052, -10.033], [-6.088, 0.027, -9.218], [-6.075, 2.873, -9.065], [-9.161, 0.047, -9.015], [-12.147, 0.058, -9.005], [-2.984, 0.076, -9.01], [-9.139, 2.895, -8.883], [-3.011, 2.922, -8.89], [-0.004, 2.911, -8.811], [-7.511, 2.918, -7.945], [-4.64, 2.928, -7.945], [-10.611, 2.937, -7.757], [-1.544, 2.944, -7.754], [-6.081, 5.768, -7.084], [-9.089, 5.75, -7.043], [-3.062, 5.76, -7.038], [-4.575, 4.56, -7.106], [-7.575, 4.547, -7.098], [-12.15, 5.759, -7.009], [-10.629, 4.564, -6.976], [-1.524, 4.571, -6.976], [-4.569, 1.348, -6.951], [-7.581, 1.342, -6.946], [-10.635, 1.33, -6.883], [-1.518, 1.336, -6.883], [-3.058, 0.153, -5.077], [-0.001, 0.159, -5.055], [-9.095, 0.151, -5.079], [-6.074, 0.147, -5.094], [-3.038, 2.77, -4.931], [0.0, 2.77, -4.931], [-9.115, 2.77, -4.931], [-6.076, 2.77, -4.931], [-1.519, 1.561, -4.864], [-10.634, 1.561, -4.864], [-7.596, 1.561, -4.864], [-4.557, 1.561, -4.864], [-3.038, 4.38, -4.054], [0.0, 4.38, -4.054], [-9.115, 4.38, -4.054], [-6.076, 4.38, -4.054], [-1.519, 4.423, -3.02], [-10.634, 4.423, -3.02], [-7.596, 4.423, -3.02], [-4.557, 4.423, -3.02], [-1.519, 1.426, -2.931], [-10.634, 1.426, -2.931], [-7.596, 1.426, -2.931], [-4.557, 1.426, -2.931], [0.0, 1.469, -1.897], [-9.115, 1.469, -1.897], [-6.076, 1.469, -1.897], [-3.038, 1.469, -1.897], [-1.519, 4.288, -1.087], [-10.634, 4.288, -1.087], [-7.596, 4.288, -1.087], [-4.557, 4.288, -1.087], [0.0, 3.079, -1.02], [-9.115, 3.079, -1.02], [-6.076, 3.079, -1.02], [-3.038, 3.079, -1.02], [0.0, 5.69, -0.913], [-9.115, 5.69, -0.913], [-6.076, 5.69, -0.913], [-3.038, 5.69, -0.913], [-1.519, 4.504, 0.913], [-10.634, 4.504, 0.913], [-7.596, 4.504, 0.913], [-4.557, 4.504, 0.913], [-1.519, 1.308, 1.02], [-10.634, 1.308, 1.02], [-7.596, 1.308, 1.02], [-4.557, 1.308, 1.02], [0.0, 0.099, 1.087], [-9.115, 0.099, 1.087], [-6.076, 0.099, 1.087], [-3.038, 0.099, 1.087], [-1.519, 2.918, 1.897], [-10.634, 2.918, 1.897], [-7.596, 2.918, 1.897], [-4.557, 2.918, 1.897], [0.0, 2.961, 2.931], [-9.115, 2.961, 2.931], [-6.076, 2.961, 2.931], [-3.038, 2.961, 2.931], [0.0, 5.772, 3.02], [-9.115, 5.772, 3.02], [-6.076, 5.772, 3.02], [-3.038, 5.772, 3.02], [-10.634, 0.006, 4.054], [-7.596, 0.006, 4.054], [-4.557, 0.006, 4.054], [-1.519, 0.006, 4.054], [0.0, 2.826, 4.864], [-9.115, 2.826, 4.864], [-6.076, 2.826, 4.864], [-3.038, 2.826, 4.864], [-10.634, 1.616, 4.931], [-7.596, 1.616, 4.931], [-4.557, 1.616, 4.931], [-1.519, 1.616, 4.931], [-10.644, 4.239, 5.092], [-7.621, 4.234, 5.068], [-4.546, 4.228, 5.054], [-1.494, 4.235, 5.083], [-6.068, 3.061, 6.862], [-3.024, 3.045, 6.886], [-9.142, 3.043, 6.934], [0.005, 3.033, 6.965], [-6.069, 5.615, 6.956], [-3.02, 5.635, 6.979], [-7.619, 4.442, 7.018], [-9.151, 5.627, 7.1], [-4.535, 4.434, 7.018], [0.003, 5.643, 7.122], [-1.504, 4.432, 7.064], [-10.66, 4.423, 7.084], [-6.082, 1.444, 7.706], [-2.987, 1.446, 7.784], [-9.205, 1.462, 7.911], [-12.085, 1.461, 7.981], [-4.561, 1.482, 8.778], [-7.564, 1.48, 8.813], [-1.541, 1.47, 8.948], [-7.542, 4.314, 8.966], [-4.522, 4.315, 9.012], [-10.619, 1.511, 9.064], [-1.596, 4.308, 9.053], [-10.686, 4.351, 9.224], [-6.039, 4.35, 9.992], [-9.05, 4.367, 10.011], [-3.069, 4.328, 10.139], [-0.125, 4.34, 10.138], [-4.566, 1.427, 10.614], [-7.508, 1.482, 10.649], [-1.628, 1.418, 10.824], [-6.017, 0.167, 11.012], [-3.163, 0.165, 11.078], [-5.987, 2.758, 11.098], [-8.699, 5.834, 11.149], [-3.177, 2.716, 11.171], [-8.676, 2.93, 11.169], [-0.444, 2.895, 11.313], [-0.432, 5.763, 11.329], [-10.602, 1.471, 11.922], [-7.581, 4.444, 12.992], [-0.64, 4.245, 13.6], [-4.314, 2.046, 13.901], [-1.377, 1.215, 15.07], [-9.658, 2.902, 15.078], [-5.308, 4.897, 15.19], [-11.218, 1.16, 15.906], [-3.031, 5.088, 15.972], [-7.219, 2.938, 15.92], [-10.326, 4.772, 16.401], [-6.266, 0.807, 16.511], [-2.139, 2.912, 16.549], [-8.301, 5.65, 17.459], [-4.208, 1.876, 17.458], [-0.112, 3.842, 17.521], [-7.404, 3.519, 18.213], [-3.279, 5.577, 18.279], [-11.42, 1.668, 18.227], [-9.063, 1.702, 18.826], [-5.035, 3.687, 18.806], [-0.919, 5.676, 18.869], [-6.12, 0.646, 20.029], [-2.092, 2.64, 20.048], [-10.173, 4.511, 20.056], [-9.067, 1.735, 21.272], [-5.026, 3.675, 21.264], [-0.945, 5.662, 21.306], [-7.372, 3.54, 21.875], [-3.31, 5.497, 21.888], [-11.411, 1.64, 21.905], [-8.258, 5.707, 22.589], [-4.206, 1.843, 22.6], [-0.15, 3.802, 22.612], [-6.266, 0.92, 23.512], [-2.208, 2.88, 23.532], [-10.314, 4.834, 23.534], [-7.154, 3.09, 24.212], [-3.103, 5.036, 24.238], [-11.194, 1.194, 24.246], [-5.473, 4.862, 24.808], [-1.385, 1.048, 24.858], [-9.493, 3.006, 24.846], [-8.398, 0.239, 26.056], [-4.324, 2.077, 26.077], [-0.296, 4.079, 26.101], [-5.51, 4.851, 27.242], [-1.374, 1.026, 27.316], [-9.491, 3.05, 27.294], [-7.139, 3.065, 27.905], [-3.138, 4.896, 27.803], [-11.162, 1.237, 27.902], [-6.308, 0.886, 28.6], [-2.256, 2.798, 28.682], [-10.235, 4.93, 28.66]]}, "structure_relaxed_in_r2scan": {"lattice_angstrom": [[0.0, 5.808, 0.0], [-12.153, 0.0, 0.0], [-1.515, -0.051, 46.164]], "species": ["Si", "Si", "Si", "Si", "Si", "Si", "Si", "Si", "Si", "Ba", "Ba", "Ba", "Ba", "O", "O", "O", "O", "O", "O", "O", "O", "Ga", "Ga", "Ga", "Ga", "Ga", "Ga", "Ga", "O", "O", "O", "O", "O", "O", "O", "O", "Ga", "Ga", "Ga", "Ga", "Ga", "Ga", "Ga", "O", "O", "Ga", "O", "O", "O", "O", "O", "O", "O", "O", "O", "O", "O", "O", "O", "O", "Ga", "Ga", "Ga", "Ga", "Ga", "Ga", "Ga", "Ga", "O", "O", "O", "O", "O", "O", "O", "O", "Ga", "Ga", "Ga", "Ga", "Ga", "Ga", "Ga", "Ga", "O", "O", "O", "O", "O", "O", "O", "O", "O", "O", "O", "O", "O", "O", "O", "O", "Ga", "Ga", "Ga", "Ga", "Ga", "Ga", "Ga", "Ga", "O", "O", "O", "O", "O", "O", "O", "O", "Ga", "Ga", "Ga", "Ga", "Ga", "Ga", "Ga", "Ga", "O", "O", "O", "O", "O", "O", "O", "O", "O", "O", "O", "O", "O", "O", "Ga", "O", "Ga", "O", "Ga", "Ga", "Ga", "Ga", "Ga", "Ga", "O", "O", "O", "O", "O", "O", "O", "O", "Ga", "Ga", "Ga", "Ga", "Ga", "Ga", "Ga", "O", "O", "O", "O", "O", "O", "O", "O", "Ba", "Ba", "Ba", "Ba", "Si", "Si", "Si", "Si", "Si", "Si", "Si", "Si", "Si", "Si", "Si", "Si", "Si", "Si", "Si", "Si", "Si", "Si", "Ba", "Ba", "Ba", "Si", "Si", "Si", "Si", "Si", "Si", "Si", "Si", "Si", "Si", "Si", "Si", "Si", "Si", "Si", "Si", "Si", "Si", "Ba", "Ba", "Ba", "Si", "Si", "Si", "Si", "Si", "Si", "Si", "Si", "Si"], "cartesian_positions_angstrom": [[-10.758, 3.968, -16.584], [-2.763, 1.737, -16.504], [-6.72, -0.011, -16.359], [-1.81, 5.353, -16.061], [-9.824, 1.816, -15.956], [-5.84, 3.575, -15.912], [-11.674, 5.767, -15.3], [-7.476, 1.917, -15.136], [-3.558, 3.414, -15.064], [-0.378, 2.836, -14.065], [-9.132, 5.703, -13.231], [-3.06, 0.168, -13.179], [-6.071, 2.935, -12.193], [-8.008, 1.443, -11.238], [-7.994, 4.346, -11.217], [-4.161, 4.458, -11.223], [-4.179, 1.532, -11.198], [-1.439, 1.658, -11.098], [-1.431, 4.24, -11.055], [-10.721, 1.634, -11.057], [-10.706, 4.209, -11.031], [-9.166, 2.888, -10.723], [-2.995, 2.993, -10.755], [-12.146, 2.937, -10.645], [-7.672, 0.009, -10.092], [-4.494, 0.074, -10.064], [-10.661, 0.024, -10.041], [-1.491, 0.056, -10.052], [-6.089, 0.034, -9.14], [-6.078, 2.884, -8.99], [-9.158, 0.041, -8.983], [-12.157, 0.055, -8.979], [-2.988, 0.082, -8.984], [-9.13, 2.9, -8.851], [-3.021, 2.934, -8.876], [-0.004, 2.913, -8.785], [-7.522, 2.928, -7.912], [-4.626, 2.938, -7.925], [-10.613, 2.94, -7.762], [-1.55, 2.947, -7.768], [-6.079, 5.766, -7.096], [-9.097, 5.748, -7.044], [-3.056, 5.76, -7.045], [-4.569, 4.557, -7.034], [-7.583, 4.547, -7.021], [-12.155, 5.754, -7.023], [-10.633, 4.556, -6.93], [-1.526, 4.561, -6.929], [-4.562, 1.35, -6.904], [-7.59, 1.341, -6.896], [-10.636, 1.333, -6.852], [-1.521, 1.342, -6.853], [-3.052, 0.162, -5.042], [-0.002, 0.166, -5.028], [-9.103, 0.161, -5.041], [-6.074, 0.158, -5.053], [-3.038, 2.77, -4.931], [0.0, 2.77, -4.931], [-9.115, 2.77, -4.931], [-6.076, 2.77, -4.931], [-1.519, 1.561, -4.864], [-10.634, 1.561, -4.864], [-7.596, 1.561, -4.864], [-4.557, 1.561, -4.864], [-3.038, 4.38, -4.054], [0.0, 4.38, -4.054], [-9.115, 4.38, -4.054], [-6.076, 4.38, -4.054], [-1.519, 4.423, -3.02], [-10.634, 4.423, -3.02], [-7.596, 4.423, -3.02], [-4.557, 4.423, -3.02], [-1.519, 1.426, -2.931], [-10.634, 1.426, -2.931], [-7.596, 1.426, -2.931], [-4.557, 1.426, -2.931], [0.0, 1.469, -1.897], [-9.115, 1.469, -1.897], [-6.076, 1.469, -1.897], [-3.038, 1.469, -1.897], [-1.519, 4.288, -1.087], [-10.634, 4.288, -1.087], [-7.596, 4.288, -1.087], [-4.557, 4.288, -1.087], [0.0, 3.079, -1.02], [-9.115, 3.079, -1.02], [-6.076, 3.079, -1.02], [-3.038, 3.079, -1.02], [0.0, 5.69, -0.913], [-9.115, 5.69, -0.913], [-6.076, 5.69, -0.913], [-3.038, 5.69, -0.913], [-1.519, 4.504, 0.913], [-10.634, 4.504, 0.913], [-7.596, 4.504, 0.913], [-4.557, 4.504, 0.913], [-1.519, 1.308, 1.02], [-10.634, 1.308, 1.02], [-7.596, 1.308, 1.02], [-4.557, 1.308, 1.02], [0.0, 0.099, 1.087], [-9.115, 0.099, 1.087], [-6.076, 0.099, 1.087], [-3.038, 0.099, 1.087], [-1.519, 2.918, 1.897], [-10.634, 2.918, 1.897], [-7.596, 2.918, 1.897], [-4.557, 2.918, 1.897], [0.0, 2.961, 2.931], [-9.115, 2.961, 2.931], [-6.076, 2.961, 2.931], [-3.038, 2.961, 2.931], [0.0, 5.772, 3.02], [-9.115, 5.772, 3.02], [-6.076, 5.772, 3.02], [-3.038, 5.772, 3.02], [-10.634, 0.006, 4.054], [-7.596, 0.006, 4.054], [-4.557, 0.006, 4.054], [-1.519, 0.006, 4.054], [0.0, 2.826, 4.864], [-9.115, 2.826, 4.864], [-6.076, 2.826, 4.864], [-3.038, 2.826, 4.864], [-10.634, 1.616, 4.931], [-7.596, 1.616, 4.931], [-4.557, 1.616, 4.931], [-1.519, 1.616, 4.931], [-10.644, 4.23, 5.055], [-7.616, 4.225, 5.034], [-4.549, 4.221, 5.027], [-1.503, 4.226, 5.045], [-6.075, 3.057, 6.836], [-3.029, 3.042, 6.857], [-9.136, 3.047, 6.892], [-0.002, 3.035, 6.915], [-6.076, 5.625, 6.905], [-3.026, 5.637, 6.934], [-7.619, 4.443, 7.025], [-9.146, 5.636, 7.028], [-4.544, 4.437, 7.029], [-0.002, 5.647, 7.049], [-1.508, 4.433, 7.065], [-10.658, 4.427, 7.101], [-6.096, 1.439, 7.714], [-2.993, 1.439, 7.784], [-9.202, 1.457, 7.893], [-12.099, 1.454, 7.955], [-4.569, 1.475, 8.747], [-7.579, 1.491, 8.797], [-1.538, 1.466, 8.915], [-7.556, 4.335, 8.95], [-4.54, 4.323, 8.981], [-10.628, 1.509, 9.0], [-1.587, 4.311, 9.011], [-10.678, 4.354, 9.158], [-6.052, 4.348, 10.006], [-9.06, 4.386, 10.03], [-3.068, 4.321, 10.112], [-0.116, 4.343, 10.127], [-4.576, 1.418, 10.599], [-7.534, 1.511, 10.656], [-1.614, 1.417, 10.818], [-6.036, 0.175, 10.97], [-3.161, 0.164, 11.004], [-5.993, 2.748, 11.045], [-8.739, 5.882, 11.117], [-3.178, 2.705, 11.093], [-8.689, 2.958, 11.174], [-0.434, 2.894, 11.27], [-0.417, 5.775, 11.28], [-10.625, 1.49, 12.06], [-7.656, 4.578, 13.108], [-0.631, 4.251, 13.688], [-4.311, 2.086, 13.932], [-1.358, 1.195, 15.092], [-9.616, 2.864, 15.08], [-5.296, 4.874, 15.194], [-11.204, 1.164, 15.881], [-3.019, 5.126, 15.916], [-7.215, 2.931, 15.871], [-10.284, 4.765, 16.36], [-6.254, 0.804, 16.472], [-2.139, 2.919, 16.526], [-8.275, 5.623, 17.425], [-4.224, 1.825, 17.424], [-0.112, 3.808, 17.466], [-7.401, 3.465, 18.178], [-3.298, 5.506, 18.237], [-11.425, 1.629, 18.214], [-9.066, 1.675, 18.783], [-5.051, 3.649, 18.768], [-0.93, 5.645, 18.808], [-6.11, 0.59, 20.004], [-2.09, 2.585, 20.019], [-10.166, 4.46, 20.008], [-9.065, 1.698, 21.242], [-5.033, 3.631, 21.237], [-0.952, 5.618, 21.266], [-7.373, 3.495, 21.859], [-3.313, 5.438, 21.872], [-11.409, 1.59, 21.875], [-8.256, 5.674, 22.563], [-4.207, 1.803, 22.572], [-0.153, 3.767, 22.574], [-6.243, 0.921, 23.525], [-2.192, 2.896, 23.528], [-10.296, 4.834, 23.533], [-7.137, 3.103, 24.208], [-3.082, 5.059, 24.246], [-11.178, 1.207, 24.23], [-5.454, 4.87, 24.833], [-1.36, 1.078, 24.858], [-9.475, 3.004, 24.852], [-8.392, 0.24, 26.08], [-4.305, 2.084, 26.09], [-0.276, 4.111, 26.094], [-5.49, 4.836, 27.298], [-1.333, 1.055, 27.32], [-9.468, 3.03, 27.32], [-7.118, 3.062, 27.918], [-3.093, 4.961, 27.793], [-11.143, 1.242, 27.901], [-6.288, 0.872, 28.645], [-2.198, 2.861, 28.678], [-10.235, 4.905, 28.677]]}}], "notes_on_the_results": {"notes": ["at electron barriers under 0.31 eV the Fermi level is inside r²SCAN's own conduction band, whose electrons may hold the barrier up", "a negative interface energy may mean that the two crystals gain by reacting, or may come from where a free chemical potential was put in its range. The barrier is that of the arrangements found, and another search could give a different one", "the search could add or remove atoms at the chemical potentials given, as if from a reservoir, and the interface energy includes what that gained; had the two crystals been their only source, with pure elements left over, the same cells would give −0.22 J/m², or less if those elements reacted in turn", "the valence edge is the highest level on the k-mesh, without spin–orbit coupling, so the gap and the hole barrier may be a little over this method's converged values"]}, "run_times": ["structure search with the learned potential PET-MAD (226 atoms): 1,040 s on 16 vCPUs (AMD EPYC).", "r²SCAN relaxation (226 atoms): 294 s on 16 vCPUs (Intel Xeon).", "r²SCAN single point (226 atoms): 1,404 s on 16 vCPUs (Intel Xeon)."]}